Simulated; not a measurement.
{"formula": "Sr2Si", "space_group": "Pnma", "property": "band gap", "method": {"name": "HSE06, without phonons or spin–orbit coupling, but for the values that name the coupling", "program": "dft"}, "structure": {"cell": {"a": 8.126, "b": 5.142, "c": 9.584}, "sites": [["Sr", "4c", 0.0178, 0.25, 0.1736], ["Sr", "4c", 0.1505, 0.25, 0.5787], ["Si", "4c", 0.2529, 0.25, 0.8986]], "relaxed_in": "r²SCAN", "starting_structure": "a measured one from the Crystallography Open Database"}, "values": {"band_gap_eV": 0.81, "gap_type": "direct", "valence_top_at": "Γ", "conduction_bottom_at": "Γ", "least_direct_gap_eV": 0.81, "band_gap_with_spin_orbit_eV": 0.82}, "ground_state": {"method": "r²SCAN", "program": "dft", "energy_above_hull_meV_per_atom": 0, "band_gap_eV": 0.62, "magnetic_order": "none"}, "notes_on_the_results": {"notes": ["The gap with spin–orbit coupling is HSE06's, plus the 0.01 eV that the coupling adds to the gap in r²SCAN on this structure."], "on_the_method": {"known_error": "In our tests on 27 semiconductors to which it gave under 1 eV, HSE06 missed the measured gap by 0.2 eV on average."}}, "run_times": {"this_property": ["HSE06 single point with band energies (12 atoms, 54 k-points, bands at 3 k-points): 60 s on 32 vCPUs (Intel Xeon).", "r²SCAN+SOC single point with band energies (12 atoms, 54 k-points, with a search for the band edges): 97 s on 16 vCPUs (AMD EPYC).", "Together these used 58 vCPU-minutes.", "Of these, the runs added for a study of the band edges with spin–orbit coupling used 26 vCPU-minutes."]}}